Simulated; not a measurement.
{"material": "amorphous SiO₂/largely crystalline HfO₂ with an oxide layer of Be, at 3.6×10¹⁴ cations/cm²", "family": "thinner and thicker dipole layers between amorphous silica and largely crystalline hafnia", "design": {"dopant": "Be", "codopant": null, "share": 50, "cations": 4}, "added_cations_1e14_per_cm2": {"Be": 3.63}, "method": "Learned potentials made this structure. NEP89 quenched the two films, and PET-MAD relaxed them, and then, with every mass set to 25 u, melted the middle of the stack at 5000 K, held it at 3200 K for 4.5 ps, cooled it to 1400 K in 9 ps and then to 100 K, and relaxed it. r²SCAN at 500 eV (PAW, Γ point, dipole correction) then relaxed it for up to 12 steps, towards 0.12 eV/Å. Atoms tagged 0 stayed where the potentials put them, and those tagged 2 moved as one body. The undoped stacks' and crystalline oxides' values were calculated beforehand in the DFT code, with the same PAW files. A threshold shift is the vacuum step of a blank, which is the same stack with a layer of HfO₂, less this stack's. The blank's layer has as many cations as this one. What HSE06 adds to the blank is taken from a blank with eight. No cell was tested for whether bonds still join the silica to the hafnia.", "check_against_measurements": "At this dose the method failed its check. With La, Al and Y, mean shifts from the blank were 0.165 V off, where predicting no shift gives 0.166, though the three came out in the measured order. From the stack with no layer, which wasn't the check's zero, they were 0.05 V off. The measured values were interpolated or scaled from other doses, and the other elements and quantities are unchecked at this one. No measured shift was compared for Be.", "limits": "There is no silicon channel, gate metal or fixed charge, and the layer was put at the interface by hand. The potentials have no explicit long-range electrostatics. PET-MAD's energies favour large dipoles more than r²SCAN's do, so it probably exaggerates differences between layers. The slab's free faces can set its gap. The melt's height is fixed by an assumed volume for each oxide, which the added thickness mostly repeats.", "note": "This is one small glass. Its step scatters from glass to glass by 0.6 to 1.2 V, depending on the layer, so only the mean of many is a prediction. A state's shares are as the DFT code divides it among the atoms, and another division would give other shares.", "zero_of_the_shifts": "The blank only adds HfO₂ to HfO₂, which should shift nothing, yet its vacuum step lies 0.21 ± 0.05 V from that of the stack with no layer, for an unknown cause. So the zero of these shifts is unsure by about that much, and those from the blank were mostly more negative than the measured ones.", "threshold_shift_of_all_cells_V": {"mean": 0.007, "standard_error": 0.064, "cells": 128, "mean_from_the_stack_with_no_layer": 0.22}, "r2SCAN": {"vacuum_step_hafnia_less_silica_eV": -1.069, "slab_gap_eV": 4.089, "highest_filled_state_shares": {"O": 0.94, "Si": 0.02, "Hf": 0.02, "Be": 0.02}, "lowest_empty_state_shares": {"O": 0.43, "Si": 0.0, "Hf": 0.56, "Be": 0.01}, "threshold_shift_V": -1.302, "largest_force_left_eV_per_angstrom": 0.059, "dopants": {"Be": {"effective_coordination_number": 2.99, "oxygen_bond_angstrom": 1.56, "share_of_its_oxygens_on_Si": 0.64, "share_of_its_oxygens_on_Hf": 0.73}}, "Si_O_Si_bridges": 44, "oxygens_on_one_Si": 9, "O_O_bonds": 0}, "structure_from_the_learned_potentials": {"cell_angstrom": [10.5, 10.5, 28.0], "elements": "O O Si O Si Si Si O O O O Si O O O O O O O Si O Si O Si O Si Si O O Si O Si O O O O O Si O O Si O Si Si O O Si O O O O Si Si O O O Si O Si O O O O O O O O Si O Si Si O O O O O Hf O O Hf Hf Hf O O Hf O O O O O Hf O O Hf Hf Hf Hf O O O O O Hf O Hf O O O Hf O O O O O O O Hf Hf Hf Hf Hf O Hf Hf O O O O O O Hf O O Hf O O O Hf O O Hf O O O Be Be Be O O O O Be", "tags": "10101110010010010110101010010010010000111011101000000100111001110110001011212111111121122221121212111121122121122222111111212111111121111221111111111111", "positions_angstrom": [[3.7, 1.166, 10.23], [4.858, 1.587, 7.945], [5.838, 5.605, 10.464], [4.294, 5.002, 7.023], [0.382, 3.676, 12.061], [4.852, 0.201, 10.867], [3.282, 8.022, 10.289], [9.667, 4.363, 6.427], [8.791, 8.791, 8.571], [0.717, 2.092, 11.915], [9.619, 6.216, 8.091], [8.195, 3.984, 7.048], [4.552, 4.607, 10.796], [8.882, 0.385, 5.476], [7.023, 5.058, 6.692], [9.822, 4.103, 10.893], [2.601, 3.229, 6.211], [5.576, 6.801, 11.571], [7.688, 2.507, 10.867], [2.325, 1.642, 6.312], [1.869, 8.752, 10.713], [7.65, 1.052, 6.322], [2.972, 6.624, 11.058], [9.894, 7.629, 8.827], [6.296, 9.963, 14.148], [5.708, 5.776, 7.28], [1.197, 8.036, 6.551], [0.241, 7.584, 12.904], [0.794, 8.129, 8.149], [0.125, 5.529, 6.997], [4.288, 7.826, 13.921], [8.999, 10.402, 8.576], [2.305, 1.253, 7.915], [3.933, 5.37, 13.191], [0.942, 1.291, 5.57], [7.701, 0.554, 7.874], [5.988, 5.991, 8.867], [3.509, 1.893, 8.822], [0.111, 9.98, 12.132], [5.105, 0.907, 12.302], [3.268, 5.166, 11.691], [0.524, 9.231, 5.699], [0.752, 0.811, 12.902], [6.216, 0.88, 13.478], [10.116, 3.885, 13.543], [8.339, 3.732, 8.645], [0.506, 8.408, 11.574], [3.242, 3.494, 8.832], [4.696, 9.592, 7.388], [5.389, 7.23, 6.618], [7.774, 2.646, 6.269], [4.857, 0.524, 6.687], [4.173, 8.086, 7.296], [7.309, 5.0, 10.788], [3.883, 7.493, 8.789], [3.593, 0.827, 5.703], [8.328, 3.862, 10.269], [2.44, 9.6, 15.993], [5.072, 6.644, 13.16], [1.544, 5.079, 7.657], [6.196, 0.616, 5.788], [7.754, 0.422, 12.422], [5.67, 4.01, 15.706], [10.064, 7.672, 10.436], [0.556, 6.672, 5.93], [9.02, 0.418, 10.094], [1.842, 4.399, 11.856], [10.387, 0.167, 6.056], [2.803, 8.039, 6.435], [2.924, 4.26, 7.426], [7.682, 0.905, 10.867], [10.269, 0.291, 7.666], [0.68, 4.294, 18.342], [8.587, 0.823, 19.77], [6.193, 4.402, 20.7], [6.337, 0.289, 10.196], [1.918, 6.148, 21.677], [5.118, 6.172, 19.311], [3.293, 4.422, 17.9], [1.572, 6.194, 17.961], [7.062, 5.866, 15.755], [3.191, 0.961, 15.468], [4.949, 1.538, 14.75], [8.558, 7.801, 19.669], [9.603, 0.9, 21.455], [8.114, 0.881, 15.998], [3.167, 0.955, 17.684], [6.191, 0.901, 20.707], [8.389, 2.649, 21.802], [3.248, 7.9, 21.638], [7.081, 6.154, 20.082], [2.08, 0.763, 13.793], [10.069, 6.176, 17.223], [1.918, 9.645, 21.681], [4.166, 7.916, 19.78], [7.082, 2.651, 20.082], [1.746, 2.637, 17.882], [8.387, 6.144, 21.797], [7.507, 5.635, 17.911], [7.752, 7.688, 16.372], [9.926, 0.984, 13.872], [10.158, 9.636, 17.078], [9.605, 4.4, 21.442], [8.511, 4.279, 15.604], [8.973, 2.357, 14.958], [3.244, 0.898, 21.628], [0.167, 2.642, 20.739], [2.568, 2.847, 15.932], [7.082, 9.652, 20.085], [8.642, 4.477, 19.745], [2.63, 6.119, 19.802], [8.387, 9.646, 21.808], [0.166, 6.147, 20.741], [0.165, 9.646, 20.75], [6.191, 7.902, 20.709], [0.878, 4.395, 22.515], [4.214, 4.415, 19.824], [4.174, 0.906, 19.763], [7.214, 9.513, 15.805], [9.135, 4.333, 17.749], [3.793, 4.739, 16.025], [10.118, 2.522, 16.654], [9.603, 7.9, 21.451], [9.249, 7.956, 17.764], [3.246, 4.402, 21.627], [8.935, 6.395, 14.468], [5.304, 9.278, 16.388], [2.635, 9.742, 19.789], [0.677, 0.987, 18.421], [3.167, 7.948, 17.942], [3.905, 8.034, 15.929], [5.123, 9.666, 19.291], [0.878, 0.9, 22.524], [9.162, 0.875, 17.81], [7.755, 9.721, 18.047], [6.363, 6.153, 13.943], [2.66, 2.645, 19.767], [1.917, 2.647, 21.675], [0.877, 7.894, 22.522], [8.774, 9.049, 14.219], [1.662, 9.666, 17.907], [0.722, 7.946, 18.547], [7.962, 2.627, 18.191], [5.145, 2.655, 19.242], [9.486, 7.694, 13.874], [9.408, 5.028, 14.386], [5.884, 2.755, 14.953], [2.384, 6.214, 16.087], [4.349, 9.165, 10.782], [7.052, 2.279, 13.995], [5.034, 6.349, 16.289], [9.008, 10.193, 13.255]]}, "structure_after_r2SCAN": {"cell_angstrom": [10.5, 10.5, 28.0], "elements": "O O Si O Si Si Si O O O O Si O O O O O O O Si O Si O Si O Si Si O O Si O Si O O O O O Si O O Si O Si Si O O Si O O O O Si Si O O O Si O Si O O O O O O O O Si O Si Si O O O O O Hf O O Hf Hf Hf O O Hf O O O O O Hf O O Hf Hf Hf Hf O O O O O Hf O Hf O O O Hf O O O O O O O Hf Hf Hf Hf Hf O Hf Hf O O O O O O Hf O O Hf O O O Hf O O Hf O O O Be Be Be O O O O Be", "tags": "10101110010010010110101010010010010000111011101000000100111001110110001011212111111121122221121212111121122121122222111111212111111121111221111111111111", "positions_angstrom": [[3.773, 1.147, 10.223], [4.858, 1.587, 7.945], [5.98, 5.546, 10.432], [4.294, 5.002, 7.023], [0.589, 3.522, 11.932], [4.944, 0.171, 10.834], [3.405, 7.96, 10.305], [9.667, 4.363, 6.427], [8.791, 8.791, 8.571], [0.95, 1.943, 11.752], [9.619, 6.216, 8.091], [8.195, 3.984, 7.048], [4.726, 4.512, 10.756], [8.882, 0.385, 5.476], [7.023, 5.058, 6.692], [9.979, 3.959, 10.804], [2.601, 3.229, 6.211], [5.723, 6.748, 11.509], [7.756, 2.486, 10.894], [2.325, 1.642, 6.312], [1.97, 8.645, 10.632], [7.65, 1.052, 6.322], [3.15, 6.551, 11.079], [9.894, 7.629, 8.827], [6.524, 9.734, 14.039], [5.708, 5.776, 7.28], [1.197, 8.036, 6.551], [0.524, 7.447, 12.829], [0.794, 8.129, 8.149], [0.125, 5.529, 6.997], [4.509, 7.702, 13.821], [8.999, 10.402, 8.576], [2.305, 1.253, 7.915], [4.154, 5.23, 13.15], [0.942, 1.291, 5.57], [7.701, 0.554, 7.874], [5.988, 5.991, 8.867], [3.509, 1.893, 8.822], [0.227, 9.857, 11.997], [5.268, 0.803, 12.289], [3.451, 5.07, 11.657], [0.524, 9.231, 5.699], [0.968, 0.66, 12.744], [6.443, 0.674, 13.413], [10.38, 3.694, 13.423], [8.339, 3.732, 8.645], [0.638, 8.289, 11.5], [3.242, 3.494, 8.832], [4.696, 9.592, 7.388], [5.389, 7.23, 6.618], [7.774, 2.646, 6.269], [4.857, 0.524, 6.687], [4.173, 8.086, 7.296], [7.471, 4.998, 10.755], [3.883, 7.493, 8.789], [3.593, 0.827, 5.703], [8.438, 3.809, 10.262], [2.772, 9.353, 15.852], [5.297, 6.521, 13.094], [1.544, 5.079, 7.657], [6.196, 0.616, 5.788], [7.911, 0.274, 12.332], [6.018, 3.8, 15.584], [10.098, 7.614, 10.424], [0.556, 6.672, 5.93], [9.11, 0.457, 10.061], [2.033, 4.28, 11.758], [10.387, 0.167, 6.056], [2.803, 8.039, 6.435], [2.924, 4.26, 7.426], [7.759, 0.884, 10.836], [10.269, 0.291, 7.666], [1.066, 4.023, 18.192], [9.006, 0.55, 19.587], [6.616, 4.114, 20.517], [6.418, 0.283, 10.143], [2.341, 5.86, 21.494], [5.533, 5.884, 19.132], [3.688, 4.126, 17.716], [1.945, 5.933, 17.821], [7.369, 5.651, 15.608], [3.462, 0.718, 15.298], [5.251, 1.309, 14.712], [8.974, 7.53, 19.491], [10.026, 0.612, 21.272], [8.43, 0.634, 15.858], [3.538, 0.707, 17.485], [6.614, 0.614, 20.524], [8.812, 2.362, 21.618], [3.671, 7.612, 21.455], [7.504, 5.866, 19.899], [2.309, 0.541, 13.607], [10.466, 5.908, 17.039], [2.341, 9.358, 21.497], [4.59, 7.624, 19.612], [7.505, 2.363, 19.899], [2.155, 2.384, 17.732], [8.81, 5.856, 21.614], [7.915, 5.415, 17.767], [8.091, 7.453, 16.212], [10.16, 0.834, 13.718], [10.538, 9.368, 16.904], [10.028, 4.112, 21.259], [8.83, 4.084, 15.475], [9.232, 2.159, 14.848], [3.667, 0.61, 21.445], [0.59, 2.354, 20.555], [2.875, 2.602, 15.75], [7.505, 9.364, 19.902], [9.061, 4.194, 19.564], [3.051, 5.825, 19.627], [8.81, 9.358, 21.625], [0.589, 5.86, 20.558], [0.588, 9.358, 20.567], [6.614, 7.614, 20.526], [1.301, 4.107, 22.332], [4.637, 4.124, 19.64], [4.599, 0.62, 19.588], [7.532, 9.276, 15.652], [9.539, 4.078, 17.58], [4.118, 4.495, 15.83], [10.448, 2.282, 16.485], [10.026, 7.612, 21.267], [9.622, 7.683, 17.575], [3.669, 4.114, 21.444], [9.201, 6.189, 14.284], [5.655, 8.992, 16.297], [3.049, 9.477, 19.613], [1.06, 0.736, 18.239], [3.516, 7.672, 17.808], [4.229, 7.798, 15.83], [5.54, 9.376, 19.121], [1.301, 0.612, 22.341], [9.549, 0.609, 17.628], [8.153, 9.452, 17.878], [6.614, 6.021, 13.822], [3.091, 2.359, 19.594], [2.34, 2.359, 21.492], [1.3, 7.606, 22.339], [9.028, 8.869, 14.046], [2.017, 9.403, 17.767], [1.08, 7.679, 18.396], [8.343, 2.364, 18.014], [5.571, 2.363, 19.052], [9.738, 7.506, 13.737], [9.693, 4.827, 14.264], [6.188, 2.521, 14.885], [2.722, 5.954, 15.948], [4.443, 9.134, 10.776], [7.315, 2.066, 13.917], [5.349, 6.106, 16.145], [9.25, 10.033, 13.086]]}, "run_times": ["melt and quench of 2 cells with the learned potential PET-MAD, 64 runs (152 atoms): 2,042 to 4,110 s each on 4 vCPUs (AMD EPYC, Intel Xeon).", "r²SCAN relaxation, 128 runs (152 atoms): 95 to 919 s each on 16 vCPUs (AMD EPYC, Intel Xeon).", "HSE06 single point, 4 runs (152 atoms): 384 to 696 s each on 16 vCPUs (AMD EPYC, Intel Xeon)."]}